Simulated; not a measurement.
{"formula": "Cs5Cd2Tl11", "space_group": "Amm2", "property": "plasma frequency and Fermi velocity", "method": {"name": "r²SCAN", "program": "The DFT code and BoltzTraP2 26.3.1", "known_error": "In our tests on 28 metals, its plasma frequencies missed the measured ones by 13% in the median and were mostly too high, most of all in the magnets Fe and FeSn, at 1.7 and 2.6 times the measured."}, "notes": ["BoltzTraP2 interpolated the bands from 384 irreducible k-points. The sums over the Fermi surface are at 300 K, without spin–orbit coupling. The plasma frequency is Drude's, unscreened. All electrons are taken to have one mean free path λ, which isn't calculated. Correlations that make electrons heavier are left out."], "caution": "Some of these results are doubtful; see the notes after them.", "structure": {"cell": {"a": 5.723, "b": 18.333, "c": 13.432}, "sites": [["Cs", "2a", 0, 0, 0], ["Cs", "4d", 0, 0.1904, 0.2147], ["Cs", "4e", 0.5, 0.1913, 0.925], ["Cd", "4c", 0.2501, 0, 0.5698], ["Tl", "2a", 0, 0, 0.3518], ["Tl", "2b", 0.5, 0, 0.205], ["Tl", "2b", 0.5, 0, 0.7904], ["Tl", "4d", 0, 0.0958, 0.7417], ["Tl", "4d", 0, 0.155, 0.5003], ["Tl", "4e", 0.5, 0.0993, 0.3936], ["Tl", "4e", 0.5, 0.1533, 0.6353]], "relaxed_in": "r²SCAN", "starting_structure": "a calculated one from the Materials Project"}, "values": {"plasma_frequency_eV": 2.09, "rms_fermi_velocity_1e5_m_per_s": 5.28, "resistivity_times_mean_free_path_1e-16_ohm_m2": 69.9, "lowest_plasma_frequency_eV": 0.51, "highest_plasma_frequency_eV": 3.5, "resistivity_times_mean_free_path_along_best_axis_1e-16_ohm_m2": 26.5, "resistivity_times_mean_free_path_along_worst_axis_1e-16_ohm_m2": 527}, "ground_state": {"method": "r²SCAN", "program": "dft", "energy_above_hull_meV_per_atom": 0, "magnetic_order": "none"}, "notes_on_the_results": {"notes": ["The plasma frequency is 3.50 eV along a, 0.72 along b and 0.51 along c, with a root mean square of 2.09. On their own k-mesh, these sums have 0.23 states per eV and atom at the Fermi level.", "The resistivity times λ is 26.5 × 10⁻¹⁶ Ω m² along a, 308 along b and 527 along c, with a harmonic mean of 69.9.", "Its free electrons move almost only along one direction. Such a metal often opens a gap by a Peierls distortion, which needs a larger cell or less symmetry than the relaxation allows."]}, "run_times": {"this_property": ["r²SCAN single point with band energies, 7 runs (18 atoms, 72 k-points): from 28 s (bands at 27 k-points) to 1.9 min (bands at 384 k-points) on 16 vCPUs (AMD EPYC), summing to 9.4 min.", "BoltzTraP2, band interpolation and Boltzmann transport, 4 runs (18 atoms): from 3 s (6 bands, 27 irreducible k-points) to 5 s (7 bands, 384 irreducible k-points) on 4 vCPUs (AMD EPYC), summing to 17 s.", "Together these used 2.5 vCPU-hours."]}}